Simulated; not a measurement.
{"formula": "ZnCN2", "space_group": "I-42d", "property": "point defect", "of": {"defect": "Al on Zn's site"}, "method": {"name": "HSE06 supercell at one k-point, with the atoms relaxed from where r²SCAN left them after a search in PBEsol, and corrected for its size, with r²SCAN's changes of energy in a larger supercell of 160 atoms", "program": "VASP 6.6.1, with our DFT code for the band gap and the permittivities, and pydefect 0.10.1 for the correction", "known_error": "Twenty donors' levels were 0.13 eV from measured ones on average, but the eight deeper than 0.1 eV were 0.3 off and the worst 1.2; those tests had no larger supercell and no relaxation in the hybrid."}, "notes": ["Charges from +1 to −3 were calculated, in a supercell of 64 atoms whose images lie 10.3 Å apart. There, at one mean-value k-point, away from Γ, VASP relaxed 20 defect structures with PBEsol, and then, with r²SCAN, the best at each charge that the defect held. A relaxation stops, often at its first step in the second functional, once it is predicted to gain under 4 meV more in the first or 8 meV in the second, and that gain is counted. One that runs out of steps may have up to 50 meV left. The size correction (after Kumagai and Oba) uses a static permittivity of 5.7 to 8.7 by axis.", "Only the nearest neighbours are listed, so longer bonds may be left out.", "The remaining notes are on the crystal's structure and ground state.", "The gap in r²SCAN is typically 20 to 30% too narrow, by our tests."], "caution": "Some of these results are doubtful; see the notes after them.", "values": {"host_band_gap_eV": 4.92, "stable_charges": [1, -1], "transition_levels": [{"charges": "+1/-1", "above_valence_band_eV": 3.69, "below_conduction_band_eV": 1.23}]}, "structure": {"cell": {"a": 8.786, "c": 5.411}, "sites": [["Zn", "8d", 0.0464, 0.25, 0.125], ["C", "8d", 0.5685, 0.25, 0.125], ["N", "16e", 0.0723, 0.6912, 0.4202]], "relaxed_in": "r²SCAN", "starting_structure": "a measured one from the Crystallography Open Database"}, "ground_state": {"method": "r²SCAN", "program": "our DFT code", "energy_above_hull_meV_per_atom": 0, "magnetic_order": "none"}, "notes_on_the_results": {"notes": ["VASP then relaxed the perfect cell and six of the defect's structures in HSE06, on the same lattice. The perfect cell's atoms moved by up to 0.01 Å, which gained 0.06 eV, and the defect's structures were given the same moves beforehand. The valence-band top is the perfect cell's highest level, moved by r²SCAN's step from its k-point to the true top. The gap of 4.92 eV is HSE06's by our DFT code on r²SCAN's structure, plus the 0.02 eV by which relaxing widened it at the cell's k-point.", "With r²SCAN, VASP also relaxed the states that are stable or nearly so in a larger supercell, of 160 atoms whose images lie 13.6 Å apart, and corrected them likewise. That changed their energies by 0.00 eV at +1, −0.01 eV at 0, +0.02 eV at −1, +0.19 eV at −2 and +0.60 eV at −3. HSE06 wasn't run in that cell, and its energies at those charges are given the same changes. A still larger cell might move a level by up to as much again, either way.", "As the Fermi level rises through the gap, the defect's charge goes from +1 to −1. (+1/−1) lies 3.69 eV above the valence-band top and 1.23 eV below the conduction-band bottom. It takes more than one electron at once (negative U), and there the charge 0 lies 0.56 eV higher.", "Counting from the valence-band top, the study from r²SCAN's energies, in HSE06's gap of 4.90 eV on r²SCAN's structure, has (+1/0) at 3.54 eV; (0/−1) unsettled at 3.76 eV; (−1/−3) at 4.85 eV. That study's energy at a charge of 0 isn't plain r²SCAN's, whose self-interaction tends to spread a carrier. The trapped electron's energy is taken from its orbital, as calculated in the same structure without that carrier.", "At a charge of +1, it has 4 N at 1.85 to 1.88 Å, where Zn had 4 N at 1.98 to 2.03 Å. At a charge of −1, it has 4 N at 1.81 to 1.92 Å, where Zn had 4 N at 1.98 to 2.03 Å, and 2 C atoms have moved 0.9 to 1.0 Å off their sites.", "At a charge of −3 it can rearrange, but the best such structure that was found misses being stable by 0.12 eV where it comes nearest: it has 4 N at 1.80 to 1.94 Å, where Zn had 4 N at 1.98 to 2.03 Å, and lies 0.4 Å off the site, and one Zn atom has moved 1.4 Å off its site.", "The defect's own relaxation in HSE06 gained 0.02 eV at +1, 0.01 eV at 0, 0.02 eV at −1, 0.02 eV at −2 and 0.02 eV at −3. With self-interaction taken out, the study in r²SCAN traps an electron 1.36 eV from the conduction-band bottom, at a charge of 0. Methods can differ by half an eV or more on such a carrier, even on one structure.", "HSE06 often makes so wide a gap too narrow, by a few tenths of an eV or, in the widest, by over 2 eV, so levels may lie further from one edge or both than is given, and one just inside the true gap may be missed.", "The remaining notes are on the crystal's structure and ground state.", "Learned potentials relaxed some other structures of this formula and put them higher, and DFT didn't calculate them, so one may still be lower."]}, "run_times": {"this_property": ["Our DFT code, r²SCAN single point (16 atoms, 45 k-points): 4 s on 4 vCPUs (AMD EPYC).", "Our DFT code, HSE06 single point with band energies (16 atoms, 45 k-points, bands at 4 k-points): 52 s on 16 vCPUs (AMD EPYC).", "Our DFT code, r²SCAN single point with band energies (16 atoms, 6×6×6 k-mesh, bands at 4 k-points): 13 s on 4 vCPUs (AMD EPYC).", "Our DFT code, r²SCAN DFPT Γ-point phonons, permittivity and Born charges with their ground state (16 atoms, 45 k-points, further k-points of its own for the field's response): 22 s on 16 vCPUs (AMD EPYC).", "pydefect, finite-size charge corrections, 36 runs: 2 to 5 s each on 4 vCPUs, summing to 94 s.", "Its runs, timed or not, include those on the perfect crystal, and the semilocal search for the defect's structures."]}}